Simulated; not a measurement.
{"formula": "Ba3NpN4", "space_group": "Pmn2_1", "property": "refractive index and optical absorption", "method": {"name": "r²SCAN by independent particles, moved to HSE06's gap, without excitons, local fields, phonons or spin–orbit coupling", "program": "dft", "known_error": "We have no test on magnets, and in our tests on 54 other crystals with direct gaps over 1.2 eV, it missed the refractive index measured below the gap by 3% on average."}, "notes": ["Spin–orbit coupling, which is left out, splits a partly filled f shell, and may change the gap and this spectrum markedly.", "The onsets share the error of HSE06's gap. We have no test on such magnets, and in our tests on four magnetic dioxides of actinides HSE06 missed the measured gap by 0.3 eV on average.", "The remaining notes are on the crystal's structure and ground state.", "A partly filled 5f shell has several states in r²SCAN, and a calculation can end in one that is up to 0.1 eV per atom above the lowest, with another gap and another ranking of the magnetic orders.", "The ground state's moments on neptunium are the spins alone, without the orbital moments that spin–orbit coupling brings. The real moments on neptunium, and their order, may be quite different, or they may vanish.", "r²SCAN puts the filled 5f levels of neptunium too high and the empty ones too low, so the real gap may be much wider than r²SCAN's.", "With spin–orbit coupling a gap in r²SCAN is usually too narrow, so it needn't be nearer the real one than the gap without.", "r²SCAN can choose the wrong magnetic order, or give one to a crystal that really has none."], "caution": "Some of these results are doubtful; see the notes after them.", "values": {"refractive_index_at_long_wavelengths": 2.54, "electronic_permittivity": 6.45, "refractive_index_at_589_nm": 2.84, "refractive_index_at_589_nm_by_polarisation": {"along a": 2.91, "along b": 2.78, "along c": 2.82}, "birefringence_at_long_wavelengths": 0.125, "birefringence_at_589_nm": 0.131, "abbe_number": null, "onset_of_direct_absorption_at_1_per_μm_eV": 2.18, "onset_above_band_gap_eV": 0.58, "onset_of_direct_absorption_at_10_per_μm_eV": 2.75, "direct_absorption_at_589_nm_per_μm": 0.38, "efficiency_of_an_ideal_solar_cell_0.5_μm_thick_by_direct_absorption_percent": 14.0}, "structure": {"cell": {"a": 10.995, "b": 5.489, "c": 5.462}, "sites": [["Ba", "2a", 0, 0.243, 0], ["Ba", "4b", 0.2498, 0.7459, 0.0008], ["Np", "2a", 0, 0.7292, 0.5187], ["N", "2a", 0, 0.3449, 0.4955], ["N", "2a", 0, 0.7347, 0.9063], ["N", "4b", 0.1804, 0.753, 0.4995]], "relaxed_in": "r²SCAN", "starting_structure": "a calculated one from the Alexandria database"}, "ground_state": {"method": "r²SCAN", "program": "dft", "energy_above_hull_meV_per_atom": 6, "magnetic_order": "antiferromagnetic"}, "notes_on_the_results": {"notes": ["Every transition is moved up by 1.02 eV, which makes the least direct gap 1.68 eV, as in HSE06. The band gap in HSE06 is 1.59 eV, and without phonons nothing is absorbed between the two.", "The transition across r²SCAN's least direct gap is forbidden or nearly so: its Kane energy 2|p|²/m is under 0.01 eV. The first transition at that point whose mean Kane energy is 1 eV or more lies 2.72 eV higher.", "Direct absorption that is under 1 per μm, but can still matter in a thick piece, begins at the least direct gap of 1.68 eV.", "Some polarisation reaches 1 per μm at 2.12 eV, and at 2.31 eV all of them do, a spread of 0.19 eV. By axis, it is first reached at 2.12 eV along a, 2.31 eV along b and 2.30 eV along c.", "Up to 9 eV, the mean ε₂, smoothed by 0.1 eV, has peaks of 6.4 at 4.3 eV and 6.0 at 6.3 eV.", "Light of 589 nm lies above the direct gap, so the index there is the real part of a complex one, which we haven't tested and which can change fast with the wavelength. The mean index rises by 0.3142 from 656 to 486 nm, for an Abbe number of 5.9, which doesn't count, since the crystal absorbs at or near those wavelengths.", "Sunlight (AM1.5G) offers 25.8 mA/cm² above the band gap of 1.59 eV, of which a film 500 nm thick on a mirror, with no reflection at its front, absorbs 12.0 by direct transitions. With only the radiative loss of a perfect absorber with that gap, a film's efficiency would be 14.0%. That is as uncertain as the absorption near the edge.", "The shift exceeds the gap that it corrects, so the strength of the absorption near the edge is uncertain. Where that absorption is strong, the index is uncertain too, even at long wavelengths. In a magnet one shift for all transitions is crude, and those within an ion's own shell, which colour many such crystals, are missing. With Np, spin–orbit coupling could lower the edge by anything from almost nothing to about 1.2 eV, and no value from this spectrum is corrected for that. If p, d or f levels of Np form a band edge, spin–orbit coupling mixes them, which can brighten a weak or forbidden transition, though not one that parity forbids, and can shrink the spread between polarisations. r²SCAN misplaces the f levels of Np, so the transitions from or to them are unreliable."]}, "run_times": {"this_property": ["HSE06 single point with band energies, 2 runs (32 atoms, 16 k-points, bands at 4 k-points, spin-polarised): 18 to 27 min each on 32 vCPUs (Intel Xeon).", "PBEsol+U single point, 2 runs (32 atoms, 4 k-points, spin-polarised): 73 s to 1.7 min each on 4 vCPUs (Intel Xeon).", "PBEsol+U search for the lowest filling of the orbitals (32 atoms, 4 k-points, spin-polarised, light settings): 93 s on 4 vCPUs (Intel Xeon).", "r²SCAN single point with independent-particle optics, 2 runs (32 atoms, 72 k-points, spin-polarised): 1.7 min (1 k-point for the optics, 153 empty bands) and 89 min (234 empty bands, k·p interpolation between the k-points) on 16 vCPUs (AMD EPYC).", "Together these used 48 vCPU-hours."]}}